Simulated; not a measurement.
{"property": "how strain changes a hop's barrier", "host": "zinc-blende ZnS", "formula": "ZnS", "defect": "an interstitial H", "symbol": "H_i", "method": "Plane-wave PAW DFT, in a supercell of 256 sites with one k-point away from Γ, Gaussian smearing of 0.01 eV and no symmetry, at 0 K and without vibrations, dispersion or spin–orbit coupling. The starts are the lowest form and the highest saddle of the lowest path for long-range travel that a search with elastic bands had found in r²SCAN, without strain and with an older build. r²SCAN relaxed the atoms to 0.005 eV/Å without strain, and to 0.01 at each strain of the series. The saddle, to twice those forces, came from a minimum-mode search that tested its curvature and order once but not its ends, and was mostly followed by relaxations across that mode and our own Newton steps along it. HSE06 and PBEsol each moved the atoms again, without strain. Each method has its own lattice and elastic constants, and its cutoff's middle is 570 eV in r²SCAN, 510 eV in HSE06 and 510 eV in PBEsol. Each relaxed cell was searched for lower electronic states. A strained one starts from the unstrained structure and magnetic order, so another form may come lower under strain. Dipoles come from the stress less the perfect supercell's, averaged over the defect's own symmetry. Charged formation energies have Kumagai and Oba's correction, with r²SCAN's static permittivity and its slope in the strain. Their dipoles take the band edge's own slope, in place of the program's estimated offset. A barrier is a plain difference of energies.", "known_error": "This kind missed its check against measurements. The main methods missed five measured migration volumes, all small, by 93% of their mean size on average. Only one was in a host with a gap, germanium, where r²SCAN has the right sign but over twice the size. No saddle's anisotropy was checked. A migration volume can depend on the supercell's size, mostly in oxides and Ge. In r²SCAN a larger supercell changed 13 of 77 migration volumes by over 10% and 0.5 Å³, with a median of 19% among those. Ten of them were among the 32 in oxides, and two among the five in Ge.", "definitions": "Strain and stress are positive in tension. The conventional cell's a lies along x and its b in the plane of x and y, and tensors are listed as xx, yy, zz, yz, xz and xy. The elastic dipole is minus the formation energy's slope in the strain, with the atoms' chemical potentials fixed. The relaxation volume is that energy's slope in the pressure, where 1 Å³ is 6.24 meV/GPa. It's the crystal's change of volume at a fixed number of sites. An atom's listed neighbours are only its nearest, and may leave out bonds that are over about a tenth longer. A charged defect's values depend on where its electrons go, and have the Fermi level tied to the valence band's top unless they name the conduction band. Where a strain splits either edge, dipoles and slopes take its mean. The barrier is the saddle's energy over the lowest form's, which needn't lie beside it, and leaves out the defect's formation. The migration dipole is the saddle's less the mean over the lowest form's orientations, and a positive migration volume means that pressure raises the barrier. Under biaxial strain the crystal is a film on the named plane with a free face, and under uniaxial stress a bar along the named direction with free sides, both by linear elasticity. Slopes are for the printed orientation under each equivalent plane or direction. The series takes at each sign the one that lowers the energy most, as if the defect could turn, and does so for the form and the saddle separately, so it gives the easiest copy of this hop, which needn't be enough for long-range travel. The barrier's slopes hold only while a strain splits the lowest form's orientations by less than kT.", "notes": ["This charge needn't be the stable one at a given Fermi level."], "host_crystal": {"space_group": "F-43m", "a_b_c_Å": {"r²SCAN": [5.39, 5.39, 5.39], "HSE06": [5.425, 5.425, 5.425], "PBEsol": [5.356, 5.356, 5.356]}, "volume_per_atom_Å3": {"r²SCAN": 19.58, "HSE06": 19.96, "PBEsol": 19.21}, "bulk_modulus_GPa": {"r²SCAN": 79, "HSE06": 75, "PBEsol": 79}, "elastic_constants_in_r²SCAN_GPa": {"C11": 107, "C12": 64, "C44": 50}, "band_gap_eV": {"r²SCAN": 2.71, "HSE06": 3.28, "PBEsol": 2.09}, "gap_under_pressure_meV_per_GPa": {"r²SCAN": 58.5, "HSE06": 63.2, "PBEsol": 54.6}}, "lowest_form": {"charge": -1, "net_spin_μB": 0, "structure_in_r²SCAN": {"point_group_within_0.04_Å": "mm2", "in_words": "One H lies between the sites, with 2 Zn at 1.79 Å. The host's other largest moves are Zn by 0.48 Å and Zn by 0.48 Å.", "nearest_atoms_Å": ["H 0.00 0.00 0.00", "Zn -1.06 -1.06 0.98", "Zn 1.06 1.06 0.98"]}, "Bader_charges_and_volumes_in_r²SCAN": "H -0.52 e and 6.4 Å³; the perfect host's S -0.97 e and 26.1 Å³; the perfect host's Zn +0.97 e and 13.1 Å³", "elastic_dipole_eV": {"r²SCAN": [1.6, 1.6, 1.9, 0.0, 0.0, -1.4], "HSE06": [1.7, 1.7, 1.9, 0.0, 0.0, -1.2], "PBEsol": [1.1, 1.1, 1.3, 0.0, 0.0, -1.3]}, "relaxation_volume_Å3": {"r²SCAN": 3.5, "HSE06": 3.8, "PBEsol": 2.4}, "relaxation_volume_with_the_Fermi_level_at_the_conduction_band_Å3": {"r²SCAN": -5.9, "HSE06": -6.3, "PBEsol": -6.3}}, "saddle": {"charge": -1, "net_spin_μB": 0, "structure_in_r²SCAN": {"point_group_within_0.04_Å": "mm2", "in_words": "One H lies between the sites, with 1 Zn at 1.59 Å. The host's other largest moves are S by 0.46 Å, S by 0.46 Å, Zn by 0.38 Å and Zn by 0.33 Å.", "nearest_atoms_Å": ["H 0.00 0.00 0.00", "Zn 0.00 -1.59 0.00", "S -1.67 -0.70 -1.67", "S 1.67 -0.70 1.67", "Zn -2.92 -2.05 -2.92"]}, "Bader_charges_and_volumes_in_r²SCAN": "H -0.43 e and 7.1 Å³", "elastic_dipole_eV": {"r²SCAN": [3.6, -1.9, 3.6, 0.0, 7.3, 0.0], "HSE06": [3.6, -1.6, 3.6, 0.0, 7.0, 0.0], "PBEsol": [2.8, -2.4, 2.8, 0.0, 6.7, 0.0]}, "relaxation_volume_Å3": {"r²SCAN": 3.6, "HSE06": 4.0, "PBEsol": 2.2}, "relaxation_volume_with_the_Fermi_level_at_the_conduction_band_Å3": {"r²SCAN": -5.8, "HSE06": -6.1, "PBEsol": -6.6}}, "hop": {"largest_moves_between_its_ends": "H by (2.6, -0.1, -2.7) Å", "barrier_eV": {"r²SCAN": 1.09, "HSE06": 1.09, "PBEsol": 0.99}, "migration_dipole_eV": {"r²SCAN": [1.9, -3.6, 1.9, 0.0, 7.3, 0.0], "HSE06": [1.9, -3.4, 1.9, 0.0, 7.0, 0.0], "PBEsol": [1.6, -3.6, 1.6, 0.0, 6.7, 0.0]}, "migration_volume_Å3": {"r²SCAN": 0.1, "HSE06": 0.3, "PBEsol": -0.2}, "slopes_of_the_barrier": {"meV_per_%_of_biaxial_strain": {"(0 0 1), (1 0 0)": {"r²SCAN": 40, "HSE06": 37, "PBEsol": 39}, "(0 1 0)": {"r²SCAN": -80, "HSE06": -77, "PBEsol": -76}}, "meV_per_%_of_strain_under_uniaxial_stress": {"[1 1 0], [1 -1 0], [0 1 1], [0 1 -1]": {"r²SCAN": 20, "HSE06": 19, "PBEsol": 20}, "[1 0 -1]": {"r²SCAN": 30, "HSE06": 30, "PBEsol": 27}, "[1 0 1]": {"r²SCAN": -112, "HSE06": -108, "PBEsol": -104}}}, "classical_rates_with_an_assumed_prefactor_of_1e13_per_s": {"at_400_°C": {"log10_of_hops_per_s": {"r²SCAN": 4.8, "HSE06": 4.9, "PBEsol": 5.6}, "factor_at_1_GPa_of_pressure": {"r²SCAN": 0.99, "HSE06": 0.97, "PBEsol": 1.0}, "range_of_the_methods_in_decades": 0.8}}}, "agreement_of_the_methods": "Each of the defect's volumes and slopes has 3 methods. Of the 9 that aren't close to zero, they agree on every sign, and their range is a median 7% of the largest size.", "series_in_r²SCAN": {"hydrostatic_pressure": {"volume_change_%": [-1.5, 0.0, 1.5], "pressure_GPa": [1.22, 0.0, -1.14], "lowest_form": {"mean_distance_from_H_to_its_2_nearest_Zn_Å": [1.792, 1.788, 1.783]}, "saddle": {"mean_distance_from_H_to_its_1_nearest_Zn_Å": [1.599, 1.595, 1.589]}, "barrier_eV": [1.095, 1.095, 1.093]}, "biaxial_strain_on_(0 0 1)_unless_another_is_named": {"strain_%": [-2.0, -1.0, 0.0, 1.0, 2.0], "stress_GPa": [-2.03, -0.98, 0.0, 0.92, 1.78], "volume_change_per_unit_strain": 0.8, "lowest_form": {"plane": ["(0 0 1)", "(0 0 1)", null, "(0 1 0)", "(0 1 0)"], "mean_distance_from_H_to_its_2_nearest_Zn_Å": [1.778, 1.784, 1.788, 1.777, 1.774]}, "saddle": {"plane": ["(0 0 1)", "(0 0 1)", null, "(0 1 0)", "(0 1 0)"], "mean_distance_from_H_to_its_1_nearest_Zn_Å": [1.594, 1.595, 1.595, 1.586, 1.58]}, "barrier_eV": [1.001, 1.054, 1.095, 1.015, 0.933]}, "uniaxial_stress_along_[1 1 0]_unless_another_is_named": {"strain_%": [-1.0, 0.0, 1.0], "stress_GPa": [-0.99, 0.0, 0.96], "volume_change_per_unit_strain": 0.41, "lowest_form": {"direction": ["[1 1 0]", null, "[1 -1 0]"], "mean_distance_from_H_to_its_2_nearest_Zn_Å": [1.778, 1.788, 1.78]}, "saddle": {"direction": ["[1 0 -1]", null, "[1 0 1]"], "mean_distance_from_H_to_its_1_nearest_Zn_Å": [1.594, 1.595, 1.585]}, "barrier_eV": [1.081, 1.095, 0.994]}}, "run_times": ["r²SCAN relaxation and search for lower states of the perfect supercell, in the DFT code (256 atoms): 295 s on 32 vCPUs (AMD EPYC).", "r²SCAN relaxation and search for lower states, in the DFT code (257 atoms): 271 s on 32 vCPUs (AMD EPYC).", "r²SCAN relaxations and searches for lower states under strain of the perfect supercell, in the DFT code, 7 runs (256 atoms): 405 to 1,006 s each on 32 vCPUs (AMD EPYC, Intel Xeon).", "r²SCAN relaxations and searches for lower states under strain, in the DFT code (257 atoms): 1,652 s on 32 vCPUs (AMD EPYC).", "r²SCAN saddle search and search for lower states, in the DFT code (257 atoms): 1,076 s on 32 vCPUs (AMD EPYC).", "r²SCAN saddle searches and searches for lower states under strain, in the DFT code (257 atoms): 2,259 s on 32 vCPUs (Intel Xeon).", "HSE06 relaxation and search for lower states of the perfect supercell, in the DFT code (256 atoms): 72 s on one H200.", "HSE06 relaxation and search for lower states, in the DFT code (257 atoms): 88 s on one H200.", "HSE06 saddle search and search for lower states, in the DFT code (257 atoms): 80 s on one H100.", "PBEsol relaxation and search for lower states of the perfect supercell, in the DFT code (256 atoms): 207 s on 32 vCPUs (AMD EPYC).", "PBEsol relaxation and search for lower states, in the DFT code (257 atoms): 235 s on 32 vCPUs (AMD EPYC).", "PBEsol saddle search and search for lower states, in the DFT code (257 atoms): 277 s on 32 vCPUs (AMD EPYC)."]}